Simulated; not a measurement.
{"property": "XPS core-level shifts at a defect", "host": "β-Ga₂O₃", "formula": "Ga2O3", "space_group": "C2/m", "defect": "C on a site of O", "symbol": "C_O(+4)", "charge": 4, "series": ["Core-level shifts of C in β-Ga₂O₃", "Core-level shifts of the host's atoms around a guest on a site of O in β-Ga₂O₃"], "method": "Every value is calculated by DFT, and not measured, in the plane-wave PAW program VASP 6.6.1. The cell has 170 sites, on a lattice from r²SCAN in our DFT code, with one mean-value k-point, a cutoff of 410 eV, a finer grid for the density than usual and the PAW files C, Ga_d_GW and O. The start is the lowest state of this charge in an earlier search of many sites, shapes and spins, in r²SCAN and HSE06. Its relaxation is in the meta-GGA r²SCAN, as a closed shell. That state's bonds, charges and core levels are used to choose at most three atoms, within 5.5 Å of the defect. On that structure, r²SCAN, the screened hybrid HSE06 and the GGA PBEsol give each one's binding energy as the difference of two total energies (ΔSCF), without and with a whole core hole. Its electron leaves the cell, the valence electrons relax, and the atoms and the other core electrons are held. The hole has no spin, and there is no spin–orbit coupling. Such an energy holds a constant of the PAW file, so only its shift is given, from a reference in the same supercell. Our own code aligns each cell with the perfect one by its far atoms' core levels, and takes out the potential of a charged defect's images, as Kumagai and Oba's point charges (Phys. Rev. B 89, 195205) in the crystal's calculated static permittivity. Bader charges are from critic2, with the smooth valence density summed in the whole density's basins, so they can differ from all-electron ones. The warm-ups start from neutral atoms' density, which in a charged cell draws a harmless warning from VASP's mixer (BRMIX).", "definitions": "A positive shift is to a higher binding energy. It's that between two peaks of one sample, with one Fermi level, in the limit of few defects. A defect that moves the Fermi level also moves all the peaks together, which isn't counted. A charged defect's own potential is counted, with no screening by free carriers or by a nearby defect of the other sign. The initial-state part is from the Kohn–Sham core level in the ground state, and the screening part is the rest, which is negative where the electrons screen the hole better than at the reference. The final state is the one that an SCF with a closed shell reached, and there are no satellites, widths or intensities. Few atoms lie beside a dilute defect, so a shift doesn't show that its peak could be seen. A small v is a vacancy.", "lab_check": "This method missed its lab check, whose mark was a mean miss of 25%. On 36 shifts of a host's atom with one or two known bonds changed, r²SCAN's mean miss was 0.63 eV, or 56% of the measured shifts' mean size (59% in HSE06 and 52% in PBEsol). Of the 34 that were measured at 0.3 eV or more, it gave 33 the right sign and 1 almost no shift, but it gave the smaller shift of Si–H in silicon the wrong sign. All are lines of O, C, Si, Ge or As, so no metal's line was checked, and none was measured at a lone defect in a bulk crystal. They are of the same bond at a surface, at an interface or in a film, where its strain, screening and charge differ. Our shift was too large in 13 of the 14 where our defect was charged (mostly O–H), and too small in 15 of the 22 where it was neutral. On 6 shifts between two forms of a guest, mostly in heavily doped or implanted samples, r²SCAN's mean miss was 2.55 eV (89%), with every sign right. Most of that miss is from two shifts in SiO₂ between forms of opposite charge, which it made about 2.5 times too large.", "known_error": "In our tests in r²SCAN, a cell about twice as large moved 35 shifts at 16 charged defects by a mean 0.02 eV (1.5% of their mean size) and at most 0.08, and 12 shifts at 6 neutral ones by a mean 0.04 eV (6%) and at most 0.15, at a deep defect in silicon. A cutoff of 600 eV with harder PAW files for the light elements moved 20 shifts by a mean 0.01 eV (0.7%). Like atoms' core levels in the perfect cells differ by up to 0.04 eV, and mostly by under 0.01, so a shift of under 0.1 eV means little. Searching 61 defects again, with three times the random moves, found a lower state at 7 of their 183 stable charges (4%).", "lines": [{"line": "C 1s", "atom": "C1", "which": "the defect's own C", "neighbours_in_r²SCAN": "3 O at 1.28 to 1.30 Å", "Bader_charge_in_r²SCAN_e": 2.32, "against": "the line of C_i(+4) in the same crystal", "note": "With the hole in the reference the lowest empty level lies only 0.03 eV in r²SCAN above the highest filled one, at this k-point, and the far atoms feel only part of the charge that they do of a hole in the perfect crystal (50% in r²SCAN). So some charge may have fallen towards that hole, or another final state may lie close by, and this shift is less sure.", "shift_eV": {"r²SCAN": -0.19, "HSE06": -0.37}, "no_value": {"PBEsol": "Its reference gave no value. With the core hole, the far atoms feel about half of the usual charge or less, by a rough test of ours. So unless a filled defect level is only polarised, the valence band may have given the defect much of an electron, leaving a hole spread over the cell, whose energy this cell can't give."}, "agreement_between_methods": "The two methods agree on the sign. They span 0.18 eV, or 64% of their mean size.", "parts_in_r²SCAN_eV": {"initial_state": -0.34, "screening": 0.15}, "alignment_and_images_included_in_r²SCAN_eV": -0.07, "reference_sites_in_r²SCAN": [{"neighbours": "3 O at 1.29 to 1.30 Å", "Bader_charge_e": 2.3}]}, {"line": "O 1s", "atom": "O3", "which": "the O whose bonds the defect changes most, or one of several such, which is on or near a site of its own, 1.3 Å from the nearest part of the defect", "neighbours_in_r²SCAN": "1 C at 1.28 Å and 1 Ga at 2.17 Å", "Bader_charge_in_r²SCAN_e": -1.28, "against": "the line of O on the same kind of site in the perfect crystal", "shift_eV": {"r²SCAN": 3.11, "HSE06": 3.16, "PBEsol": 2.88}, "shift_from_the_mean_line_of_all_its_sites_eV": {"r²SCAN": 3.21, "HSE06": 3.26, "PBEsol": 2.99}, "agreement_between_methods": "The three methods agree on the sign. They span 0.28 eV, or 9% of their mean size.", "parts_in_r²SCAN_eV": {"initial_state": 2.61, "screening": 0.5}, "alignment_and_images_included_in_r²SCAN_eV": 1.14, "reference_sites_in_r²SCAN": [{"is_this_atom's": true, "share": 0.33, "neighbours": "4 Ga at 1.87 to 2.08 Å", "Bader_charge_e": -1.31, "shift_from_the_mean_eV": 0.1}, {"share": 0.33, "neighbours": "3 Ga at 1.84 to 1.94 Å", "Bader_charge_e": -1.3, "shift_from_the_mean_eV": 0.12}, {"share": 0.33, "neighbours": "3 Ga at 1.84 to 1.94 Å", "Bader_charge_e": -1.3, "shift_from_the_mean_eV": -0.22}]}, {"line": "Ga 2p", "atom": "Ga2", "which": "the Ga whose bonds the defect changes most, or one of several such, which is on or near a site of its own, 1.1 Å from the nearest part of the defect", "neighbours_in_r²SCAN": "4 O at 1.84 to 2.36 Å and 1 Ga at 2.55 Å", "Bader_charge_in_r²SCAN_e": 1.14, "against": "the line of Ga on the same kind of site in the perfect crystal", "shift_eV": {"r²SCAN": 1.78, "HSE06": 1.79, "PBEsol": 1.64}, "shift_from_the_mean_line_of_all_its_sites_eV": {"r²SCAN": 1.82, "HSE06": 1.83, "PBEsol": 1.7}, "agreement_between_methods": "The three methods agree on the sign. They span 0.15 eV, or 9% of their mean size.", "parts_in_r²SCAN_eV": {"initial_state": 2.27, "screening": -0.49}, "alignment_and_images_included_in_r²SCAN_eV": 1.15, "reference_sites_in_r²SCAN": [{"is_this_atom's": true, "share": 0.5, "neighbours": "4 O at 1.84 to 1.87 Å", "Bader_charge_e": 1.91, "shift_from_the_mean_eV": 0.04}, {"share": 0.5, "neighbours": "6 O at 1.94 to 2.08 Å", "Bader_charge_e": 2.0, "shift_from_the_mean_eV": -0.04}]}], "structure_in_r²SCAN": {"shape": "One C lies between the sites, with 3 O at 1.28 to 1.30 Å. A 3-fold site of O is empty, 2.88 Å from the C. Of the host's other atoms, these have drawn together: Ga–Ga from 3.33 to 2.66 Å and Ga–O from 3.30 to 2.18 Å. Of the host's other atoms, these have drawn apart: Ga–O from 1.94 to 2.56 Å, O–Ga from 2.08 to 2.90 Å and Ga–O from 1.94 to 2.62 Å. The empty site of O is of kind 2 of 3, which has 3 Ga at 1.84 to 1.94 Å in the perfect crystal.", "largest_force_eV_per_Å": 0.03, "triplet_above_the_closed_shell_at_this_structure_and_k_point_eV": 3.47, "nearest_and_most_shifted_atoms": {"columns": "atom, x, y and z (Å from the defect's middle), Bader charge (e), and initial-state shift (eV; C 1s, Ga 2p and O 1s) from its own site in the perfect crystal, or for one of the defect's own atoms from its reference", "rows": ["C1 -1.278 -0.495 -0.446 +2.32 -0.34", "Ga2 1.183 -0.592 0.152 +1.14 +2.27", "O3 -1.082 -0.838 0.776 -1.28 +2.61", "O4 -0.376 -0.765 -1.333 -1.28 +3.54", "O5 -2.359 0.179 -0.702 -1.28 +3.62", "Ga6 0.404 1.840 0.172 +1.53 +1.54", "Ga7 3.464 0.581 0.863 +1.90 +1.56", "O8 -2.698 -2.535 -0.352 -1.29 +1.13", "Ga9 -3.212 -1.183 0.972 +1.98 +1.87", "O10 3.274 -0.919 -0.364 -1.28 +1.90", "O11 0.702 0.491 3.019 -1.30 +1.46", "O12 3.527 2.010 -0.369 -1.29 +1.25", "O13 3.034 -0.966 2.162 -1.30 +1.20", "O14 2.009 0.477 -2.348 -1.30 +1.46", "O15 1.312 -2.400 0.466 -1.27 +1.15", "O16 3.059 1.986 2.192 -1.30 +1.22", "O17 -3.100 0.445 2.095 -1.28 +1.84", "Ga18 -2.969 2.144 0.920 +1.97 +1.60"]}, "references": {"C_i(+4)": "One C lies between the sites, with 3 O at 1.29 to 1.30 Å. Of the host's other atoms, these have drawn apart: Ga–O from 1.94 to 2.81 Å and Ga–O from 1.94 to 2.80 Å."}, "primitive_cell_Å": ["0.0000 3.0398 0.0000", "-1.3888 0.0000 5.6410", "6.1283 -1.5199 0.0022"], "supercell_matrix": [[-2, -2, -1], [-4, 1, 0], [1, -1, -2]], "nearest_image_Å": 12.6}, "run_times": ["r²SCAN relaxation in VASP, with core levels and a triplet's single point, 2 runs (170 to 171 atoms): 2,735 to 3,082 s each on 16 vCPUs (AMD EPYC).", "r²SCAN relaxation of the perfect cell in VASP, with core levels (170 atoms): 1,010 s on 16 vCPUs (AMD EPYC).", "r²SCAN single point in VASP, and its Bader charges in critic2, 3 runs (170 to 171 atoms): 614 to 635 s each on 16 vCPUs (AMD EPYC).", "r²SCAN single points without a core hole and with each, in VASP, from a semilocal warm-up, 4 runs (170 to 171 atoms): 1,488 to 3,013 s each on 16 vCPUs (AMD EPYC).", "HSE06 single point without a core hole, in VASP, from a semilocal warm-up, 3 runs (170 to 171 atoms): 1,818 to 2,517 s each on 16 vCPUs (AMD EPYC, Intel Xeon).", "HSE06 single point with a core hole, in VASP, from a semilocal warm-up, 9 runs (170 to 171 atoms): 2,048 to 4,410 s each on 16 vCPUs (AMD EPYC, Intel Xeon).", "PBEsol single points without a core hole and with each, in VASP, from a semilocal warm-up, 4 runs (170 to 171 atoms): 679 to 1,094 s each on 16 vCPUs (AMD EPYC, Intel Xeon).", "PBEsol single point without a core hole, in VASP, from a semilocal warm-up (170 atoms): 371 s on 16 vCPUs (AMD EPYC)."]}